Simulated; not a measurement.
{"formula": "CdPdCl4", "space_group": "P2_1/c", "property": "effective masses", "method": {"name": "r²SCAN+rVV10 without spin–orbit coupling or phonons, as the bare bands' conductivity masses, averaged over each edge's carriers at 300 K", "program": "The DFT code and BoltzTraP2 26.3.1"}, "notes": ["The layers lie in the ab plane.", "A carrier's mass is the harmonic mean over directions.", "The distance to the next band is the least at one k-point, among the states within 0.1 eV of the edge.", "Coordinates of k are in the reciprocal axes of the conventional cell."], "caution": "Some of these results are doubtful; see the notes after them.", "values": {"electron_mass_mₑ": 1.7, "electron_masses_by_direction_mₑ": {"along [10−1]": 1.2, "at 21° from the normal to the bc plane": 1.4, "along b": 4.9}, "electron_mass_within_layers_mₑ": 2.0, "electron_density_of_states_mass_mₑ": 2.1, "effective_density_of_conduction_states_at_300_K_per_cm3": 7.4e+19, "conduction_bottom_at": "zone-boundary point k = (0.5, 0, 0)", "distance_to_the_next_conduction_band_eV": 0.22, "hole_mass_mₑ": 2.9, "hole_masses_by_direction_mₑ": {"along b": 1.4, "at 12° from the normal to the bc plane": 3.9, "at 12° from c": 15}, "hole_mass_within_layers_mₑ": 2.1, "hole_density_of_states_mass_mₑ": 5.1, "effective_density_of_valence_states_at_300_K_per_cm3": 2.9e+20, "valence_top_at": "near k = (0.5, 0.46, 0)", "distance_to_the_next_valence_band_eV": 0.0}, "structure": {"cell": {"a": 6.295, "b": 3.901, "c": 12.638, "beta": 115.8}, "sites": [["Cd", "2a", 0, 0, 0], ["Pd", "2d", 0.5, 0, 0.5], ["Cl", "4e", 0.2015, 0.1589, 0.867], ["Cl", "4e", 0.3062, 0.503, 0.1198]], "relaxed_in": "r²SCAN+rVV10", "starting_structure": "a calculated one from the Alexandria database"}, "ground_state": {"method": "r²SCAN+rVV10", "program": "dft", "energy_above_hull_meV_per_atom": 38, "magnetic_order": "none"}, "notes_on_the_results": {"notes": ["The gap of these bands, 1.07 eV, is well under HSE06's with spin–orbit coupling, 2.42, so their edges may be other states than the real ones, or have other shapes.", "The remaining notes are on the crystal's structure and ground state.", "In our tests on compounds of Rh, Ir, Pd, Pt or Au with oxygen or a halogen, so narrow a gap in r²SCAN+rVV10 was typically 45 to 65% narrower than HSE06's, which may itself be too wide."], "on_the_method": {"known_error": "These bands' gap is far from HSE06's, which our tests don't cover, and a light band's mass can then be off by a factor of two or more."}}, "run_times": {"this_property": ["r²SCAN+rVV10 single point with band energies, 6 runs (12 atoms, 36 k-points): from 6 s (bands at 253 k-points) to 25 s (bands at 320 k-points) on 16 vCPUs, summing to 78 s.", "BoltzTraP2, band interpolation and Boltzmann transport (12 atoms, 4 bands, 703 irreducible k-points): 27 s on 4 vCPUs (AMD EPYC).", "Together these used 23 vCPU-minutes."]}}